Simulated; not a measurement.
{"formula": "Zr4Co2In4Ga", "space_group": "P2/m", "property": "relaxed structure and formation energy", "method": {"name": "r²SCAN", "program": "dft", "known_error": "On magnetic metals in our tests, it missed measured formation enthalpies by 0.08 eV per atom and volumes by 2% on average. Its competing phases and elements may have used any of our builds. Put on one zero, their energies agreed within 0.13 meV per atom in nine of ten, but about one magnetic run in fifty ended in another state."}, "notes": ["A learned potential took the relaxation's first steps, and DFT finished it. No distortion of lower symmetry was looked for, except any that an order of spins or orbitals brings, so the crystal may be unstable against one.", "The hull is built from a list of measured and predicted phases of these elements, in the same method. Most of those were relaxed by a learned potential and then loosely by DFT, which in a few left the potential's cell as it was.", "In our tests the cohesive energies of 22 transition metals missed by 0.4 eV per atom on average, and a compound carries its elements' errors in proportion.", "The states at the Fermi level are averaged over about 0.1 eV.", "A label such as Zr1 counts that element's sites, in the structure's order.", "Our list of phases has no other structure of this formula, so none was compared.", "r²SCAN puts the magnetic metals Cr, Fe and Co too low in energy beside many of their compounds, so one that has been made can seem unstable, most of all where that element is among its competing phases. In our tests, the formation energies of CoSb, Co₂P, Zr₂Co, HfCo₂, FeGe, FeSi and Cr₃Si lay about 0.1 to 0.2 eV per atom above measured ones, but those of Pt's alloys with Cr or Fe (CrPt₃, FePt, FePt₃ and Fe₃Pt) lay about as far below.", "r²SCAN can give a metal moments that are too large, or that the real one lacks, and can choose the wrong order."], "values": {"formation_energy_eV_per_atom": -0.413, "energy_above_hull_meV_per_atom": 33, "cohesive_energy_eV_per_atom": 4.47, "band_gap_eV": 0.0, "states_at_fermi_level_per_eV_per_atom": 0.35, "unenhanced_sommerfeld_coefficient_mJ_per_K2_per_mol_of_atoms": 0.82, "density_g_per_cm3": 7.76, "volume_Å3_per_atom": 19.67, "magnetic_order": "antiferromagnetic", "kind_of_order_is_decided_in_this_method": true, "net_moment_μB_per_formula_unit": 0.0, "dimensions_of_bonding": 3, "is_polar": false, "nearest_neighbours_Å": {"Co–Co": 2.61, "Zr–Co": 2.63, "Co–In": 2.79, "In–Ga": 2.92}, "neighbours": {"Zr1": "4 Co (2 at 2.66 and 2 at 2.68 Å), 6 In (2 at 3.14, 2 at 3.15 and 2 at 3.21 Å) and 3 Zr (2 at 3.26 and 1 at 3.32 Å)", "Zr2": "2 Co at 2.63 Å (77° apart), 2 Ga at 2.99 Å, 6 In (2 at 3.08 and 4 at 3.13 Å) and 2 Zr at 3.26 Å", "Co": "1 Co at 2.61 Å, 6 Zr (2 at 2.63, 2 at 2.66 and 2 at 2.68 Å) and 2 In at 2.79 and 2.82 Å", "In1": "1 Co at 2.82 Å, 1 Ga at 2.92 Å, 4 In (1 at 3.06, 2 at 3.26 and 1 at 3.31 Å) and 6 Zr (2 at 3.13, 2 at 3.15 and 2 at 3.21 Å)", "In2": "1 Co at 2.79 Å, 1 Ga at 2.92 Å, 4 In (1 at 3.06, 2 at 3.26 and 1 at 3.35 Å) and 6 Zr (2 at 3.08, 2 at 3.13 and 2 at 3.14 Å)", "Ga": "4 In at 2.92 Å, 4 Zr at 2.99 Å and 2 Ga at 3.26 Å"}, "lowest_mixture_of_other_formulas": [{"formula": "Zr4Co2In5", "space_group": "P2/m", "share_of_atoms": 0.667, "formation_energy_eV_per_atom": -0.404, "structure_is_from": "the Materials Project"}, {"formula": "ZrGa", "space_group": "I4_1/amd", "share_of_atoms": 0.121, "formation_energy_eV_per_atom": -0.724, "structure_is_from": "the Materials Project"}, {"formula": "Co2ZrGa", "space_group": "Fm-3m", "share_of_atoms": 0.121, "formation_energy_eV_per_atom": -0.434, "structure_is_from": "the Materials Project"}, {"formula": "ZrIn2", "space_group": "I4_1/amd", "share_of_atoms": 0.091, "formation_energy_eV_per_atom": -0.4, "structure_is_from": "the Materials Project"}], "energy_above_that_mixture_meV_per_atom": 33}, "structure": {"cell": {"a": 7.35, "b": 3.259, "c": 9.083, "beta": 95.95}, "sites": [["Zr", "2m", 0.2936, 0, 0.5591], ["Zr", "2m", 0.3077, 0, 0.1472], ["Co", "2n", 0.4239, 0.5, 0.3635], ["In", "2n", 0.0382, 0.5, 0.3234], ["In", "2n", 0.3374, 0.5, 0.8565], ["Ga", "1b", 0, 0.5, 0]], "relaxed_in": "r²SCAN", "before_relaxation": {"source": "a calculated one, made by putting other elements into a structure from the Materials Project or the Crystallography Open Database and relaxing it with the learned potential PET-OMat", "space_group": "P2/m", "cell": {"a": 7.37, "b": 3.303, "c": 9.076, "beta": 95.78}, "sites": [["Zr", "2m", 0.2977, 0, 0.5607], ["Zr", "2m", 0.3059, 0, 0.154], ["Co", "2n", 0.4215, 0.5, 0.3643], ["In", "2n", 0.0362, 0.5, 0.3284], ["In", "2n", 0.3402, 0.5, 0.8594], ["Ga", "1b", 0, 0.5, 0]]}}, "notes_on_the_results": {"notes": ["The formation energy is relative to ω-Zr (lower in r²SCAN than its usual form), ferromagnetic fcc Co (lower in r²SCAN than its usual form), tetragonal In and α-Ga."]}, "run_times": {"relaxation_and_ground_state": ["The learned potential PET-OMat, first guess at the structure, which DFT may not use (11 atoms): 5 s on 4 vCPUs (AMD EPYC).", "r²SCAN single point, 15 runs: from 24 s (11 atoms, 40 k-points, spin-polarised) to 3.1 min (22 atoms, 108 k-points, spin-polarised, light settings) on 4 vCPUs, summing to 20 min.", "r²SCAN single point, 7 runs (22 atoms, spin-polarised): from 28 s (120 k-points, light settings) to 43 s (240 k-points) on 16 vCPUs (AMD EPYC), summing to 3.9 min.", "r²SCAN relaxation, 2 runs (spin-polarised): 34 s (22 atoms, 96 k-points, 4 steps) and 36 s (11 atoms, 180 k-points, 5 steps) on 16 vCPUs (AMD EPYC).", "r²SCAN single point with band energies (22 atoms, 240 k-points, bands at 168 k-points, spin-polarised): 6 s on one H100 GPU.", "Together these used 2.7 vCPU-hours and 6 s of an H100."]}}